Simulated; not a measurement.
{"formula": "NdCoAl4", "space_group": "Pmma", "property": "electron–phonon coupling and superconductivity", "method": {"name": "Harmonic phonons and their coupling to the electrons by linear response in r²SCAN, without spin–orbit coupling, and then the isotropic Eliashberg equations, with an assumed μ* of 0.13, the conventional value (arXiv:cond-mat/9604124), which we take at the phonons' root mean square energy", "program": "our DFT code", "known_error": "In our tests on 39 superconductors it gave 0.3 to 5.5 times the measured transition temperature, and typically 1.3 times, on 20 its λ was typically 1.5 times the value inferred from experiment, and a few metals that hardly superconduct, or don't, got transitions of up to 12 K, but no crystal in those tests has 4f moments."}, "notes": ["The mesh of phonons stands for a supercell 11 Å wide. The electrons' smearing of 0.4 eV, with which the phonons were calculated, can hide a weak charge-density wave. For the sums over the Fermi surface, the phonons and their coupling were interpolated onto a much denser mesh.", "The 4f moments of Nd, which would break the pairs and could remove any transition, are left out.", "A transition temperature of zero means that none was found down to 0.1 K.", "The remaining notes are on the crystal's structure and ground state.", "Nd is calculated as trivalent, with its 4f electrons held in the core, so their moment and levels are left out. Its PAW file is pslibrary's, regenerated with an added f projector that was set by agreement with VASP."], "caution": "Some of these results are doubtful; see the notes after them.", "values": {"electron_phonon_coupling_lambda": 0.26, "lambda_by_the_element_that_moves": {"Nd": 0.08, "Co": 0.05, "Al": 0.12}, "three_lowest_branches_share_of_lambda_percent": 23, "most_strongly_coupled_share_of_the_zone_that_gives_half_of_lambda_percent": 29, "superconducting_temperature_without_4f_moments_K": 0.0, "superconducting_temperature_at_other_mu_star_without_4f_moments_K": {"0.10": 0, "0.16": 0}, "superconducting_temperature_anisotropic_without_4f_moments_K": 0.0, "sommerfeld_coefficient_with_phonon_enhancement_mJ_per_K2_per_mol_of_formula_units": 4.2, "states_of_both_spins_at_fermi_level_per_eV_per_atom": 0.24, "plasma_energy_eV": 2.0, "root_mean_square_fermi_speed_1e6_m_per_s": 0.33, "coupling_weighted_logarithmic_mean_phonon_energy_meV": 19, "coupling_weighted_root_mean_square_phonon_energy_meV": 24, "lambda_times_mean_square_phonon_energy_meV2": 140, "phonon_energy_below_which_half_of_lambda_lies_meV": 23, "highest_phonon_energy_meV": 57}, "structure": {"cell": {"a": 7.644, "b": 4.011, "c": 6.858}, "sites": [["Nd", "2e", 0.25, 0, 0.3849], ["Co", "2e", 0.25, 0, 0.8174], ["Al", "2a", 0, 0, 0], ["Al", "2f", 0.25, 0.5, 0.0413], ["Al", "4j", 0.0712, 0.5, 0.7025]], "relaxed_in": "r²SCAN", "starting_structure": "a calculated one from the Materials Project"}, "ground_state": {"method": "r²SCAN", "program": "our DFT code", "energy_above_hull_meV_per_atom": 0, "magnetic_order_without_4f_moments": "none"}, "notes_on_the_results": {"notes": ["With an eighth of the points on the mesh for the Fermi surface, λ comes out within 1%. The full mesh's density of states is within 3% of the converged one. The phonons' own mesh wasn't refined. At q = (0.5, 0, 0), q = (0.5, 0, 0.5), q = (0.5, 0.5, 0) and q = (0.5, 0.5, 0.5) in the reciprocal axes of the cell that is given, where a distortion would double the primitive cell, the phonons are merely interpolated, so an instability there could be missed.", "The remaining notes are on the crystal's structure and ground state.", "Learned potentials relaxed some other structures of this formula and put them higher, and DFT didn't calculate them, so one may still be lower."]}, "run_times": {"this_property": ["Our DFT code, r²SCAN single point (12 atoms, 54 k-points): 8 s on 4 vCPUs (Intel Xeon).", "Our DFT code, r²SCAN single point (12 atoms, 450 k-points): 11 s on 16 vCPUs (Intel Xeon).", "Our DFT code, r²SCAN relaxation (12 atoms, 200 k-points, 3 steps): 11 s on 16 vCPUs (Intel Xeon).", "Our DFT code, r²SCAN DFPT electron–phonon coupling with its ground state, Boltzmann resistivity and Eliashberg equations (12 atoms, 216 k-points, 8-point q-mesh, 4,096-point fine k- and q-mesh): 85 min on 60 vCPUs (Intel Xeon).", "Together these used 85 vCPU-hours."]}}